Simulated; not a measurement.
{"formula": "SrFeAuP", "space_group": "P4/nmm", "property": "orbital make-up of the electronic states", "method": {"name": "r²SCAN, with Löwdin's projections of the states", "program": "our DFT code", "known_error": "In our tests on 61 crystals, our DFT code and VASP agreed within 0.05 eV on a centre and 1 point on a share nine times in ten, but another choice of orbitals often changes a share by 10 to 60% of itself, and typically moves a centre by 0.1 eV, or by 0.3 for an early metal's d and 0.7 for a metal's p."}, "notes": ["Our DFT code projects the states on free atoms' orbitals, made orthogonal by Löwdin's method, and our own script averages over energy, so counts and shares are approximate.", "A shell's centre is the mean energy of the middle 80% of its filled states, over all its element's atoms, and its marks are the means around their 10% and 90% points. Its count includes its share of the bonds, so a formally empty shell has one too.", "Energies are from the Fermi level, and states are counted down to −12 eV, or −17 for P 3p. A shell may have gaps between its marks, so its centre is a mean and needn't be a level. Weight in a distant band can pull a mark far out, and the centre too.", "Densities of states are of both spins, and are converged to about 5%, except beside narrow peaks and in dips. Those at the Fermi level are averaged over about 0.1 eV, so beside a steep edge they take in its tail.", "The rest of the states lies in shells that aren't named, such as most elements' outer s, or in no orbital, as between the atoms. Most metals' empty p shells aren't projected on, so their neighbours' counts and shares take in part of that weight.", "The empty d shell of Sr is projected on for the shares, and not for the counts.", "The d shell of Sr is wide enough to take in part of the neighbours' states, so its weight at the Fermi level can be too high.", "These states are calculated without spin–orbit coupling, which would split Au 5d.", "The remaining notes are on the crystal's structure and ground state.", "r²SCAN puts the magnetic metals Cr, Fe and Co too low in energy beside many of their compounds, so one that has been made can seem unstable, most of all where that element is among its competing phases.", "In square sheets of Fe in tetrahedra, r²SCAN gives moments that are too large, and often a gap. Real crystals with such sheets are mostly metals, with smaller moments or, as in FeSe and LiFeAs, no magnetic order.", "r²SCAN can give a metal moments that are too large, or that the real one lacks, and can choose the wrong order."], "caution": "The crystal's structure or ground state is in some doubt; see the notes after the results.", "values": {"filled_shells": {"Fe 3d": {"electrons_per_atom": 6.8, "centre_eV": -2.95, "lower_mark_eV": -5.1, "upper_mark_eV": -0.9}, "Au 5d": {"electrons_per_atom": 9.8, "centre_eV": -4.61, "lower_mark_eV": -6.0, "upper_mark_eV": -3.2}, "P 3p": {"electrons_per_atom": 4.3, "centre_eV": -4.02, "lower_mark_eV": -5.8, "upper_mark_eV": -1.6}}, "states_at_the_fermi_level_per_eV_per_atom": 0.33, "mean_states_per_eV_per_atom_in_ranges_from_the_fermi_level": {"−1.5 to 0 eV": 0.5, "−0.3 to 0 eV": 0.28, "0 to 0.3 eV": 0.44, "0 to 1.5 eV": 0.7}, "shares_at_the_fermi_level_percent": {"Fe 3d": 40, "Sr 4d": 24, "P 3p": 6, "Au 5d": 3, "the rest": 27}, "states_at_the_fermi_level_per_eV_per_atom_of_its_element": {"Sr 4d": 0.31, "Fe 3d": 0.52, "Au 5d": 0.042, "P 3p": 0.08}}, "structure": {"origin_choice": 2, "cell": {"a": 3.883, "c": 10.886}, "sites": [["Sr", "2c", 0.25, 0.25, 0.2604], ["Fe", "2a", 0.75, 0.25, 0], ["Au", "2b", 0.75, 0.25, 0.5], ["P", "2c", 0.25, 0.25, 0.8837]], "relaxed_in": "r²SCAN", "starting_structure": "a calculated one from the Alexandria database"}, "ground_state": {"method": "r²SCAN", "program": "our DFT code", "energy_above_hull_meV_per_atom": 57, "magnetic_order": "antiferromagnetic"}, "notes_on_the_results": {"notes": ["Within 1.5 eV of the Fermi level the density of states, per eV and atom and averaged over about 0.1 eV, is highest (1.10) at +1.20 eV. Within 1.5 eV of the Fermi level it is lowest (0.27) at −0.10 eV.", "The remaining notes are on the crystal's structure and ground state.", "In its magnetic order, a distortion strains the crystal by up to 0.8%, which is averaged out in the structure that is given."]}, "run_times": {"this_property": ["Our DFT code, r²SCAN single point with density of states, 2 runs (16 atoms, 196 k-points, 864-point k-mesh for the density of states, spin-polarised): 2.1 to 2.3 min each on 16 vCPUs (AMD EPYC).", "Of these, the runs added for the analysis of the shells (methods run: r²SCAN) used 37 vCPU-minutes.", "Of these, the runs added for the analysis of the Fermi level (methods run: r²SCAN) used 34 vCPU-minutes.", "A calculation may also rest on runs that weren't added for it."]}}